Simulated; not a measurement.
{"series": "dissociative adsorption, as the cover of the other sites changes (reaction: GeH₃SiH₃(g) → GeH₂SiH₃* + H*; crystal: Si; face: (001)-2×1; at the two atoms of one dimer (bare Si and bare Si))", "what_changes": "the cover of the other sites", "about": "These values are gathered from the members' own records, and the series may have further members that aren't given here. A pair of members is compared in the methods that have both. The methods disagree on it if two put it in opposite orders, each by more than any stated margin, and it's otherwise too close to tell if one is within that margin. Signs are counted likewise. A percentage is null where the mean size is within the margin. Agreement between methods doesn't show that they're right.", "quantities": [{"quantity": "the barrier from the lowest earlier minimum on the surface to the saddle, in eV", "methods_and_checks": [{"for": ["Cl", "H"], "about": "Plane-wave PAW DFT on slabs in VASP 6.6.1, with no zero-point terms. A learned potential proposed the structures, r²SCAN+rVV10 converged them, and any other method is a single point on those. This sort of step missed our check against measurements. Against 3 measured activation energies of hydrides' and HCl's sticking on Si(001) and Ge(001), with zero-point terms added and the lowest of our mechanisms for each, r²SCAN+rVV10 was off by 0.33 eV on average (98% of their mean size), and too low in each. On the same structures the error was 0.26 eV (77%) in HSE06-D3(BJ), 0.21 eV (62%) in rev-vdW-DF2, 0.19 eV (57%) in RPBE. An apparent activation energy of sticking is only a rough measure of the saddle's energy from the gas. These checks, and any counts of repeated searches, are from calculations in our DFT code, another code. On our DFT code's structures for 81 cases, VASP's barriers and energies differed from that code's by a mean 0.016 eV in r²SCAN+rVV10 (1.4% of their mean size), by 0.009 eV or less in HSE06-D3(BJ) and RPBE (under 1%), and by 0.031 eV in rev-vdW-DF2 (3%). In the 38 quickest of 64 cases that were repeated whole, r²SCAN+rVV10's values differed by a median 0.013 eV (1%). But three of those searches ended with another path or site, and had values up to fourfold, or 1.5 eV, apart. RPBE has no dispersion term, so can put a state that dispersion binds, as it does a large adsorbed molecule, far too high. The methods' agreement is therefore also counted without it. A value “on a cluster” is a hybrid's on the slab, corrected to the named method on a cluster that is cut from it, and so isn't independent of that hybrid's."}, {"for": ["none"], "about": "Plane-wave PAW DFT on slabs in VASP 6.6.1, with no zero-point terms. A learned potential proposed the structures, r²SCAN+rVV10 converged them, and any other method is a single point on those. This sort of step missed our check against measurements. Against 3 measured activation energies of hydrides' and HCl's sticking on Si(001) and Ge(001), with zero-point terms added and the lowest of our mechanisms for each, r²SCAN+rVV10 was off by 0.33 eV on average (98% of their mean size), and too low in each. On the same structures the error was 0.26 eV (77%) in HSE06-D3(BJ), 0.21 eV (62%) in rev-vdW-DF2, 0.19 eV (57%) in RPBE. An apparent activation energy of sticking is only a rough measure of the saddle's energy from the gas. These checks, and any counts of repeated searches, are from calculations in our DFT code, another code. On our DFT code's structures for 81 cases, VASP's barriers and energies differed from that code's by a mean 0.016 eV in r²SCAN+rVV10 (1.4% of their mean size), by 0.009 eV or less in HSE06-D3(BJ) and RPBE (under 1%), and by 0.031 eV in rev-vdW-DF2 (3%). In the 38 quickest of 64 cases that were repeated whole, r²SCAN+rVV10's values differed by a median 0.013 eV (1%). But three of those searches ended with another path or site, and had values up to fourfold, or 1.5 eV, apart. RPBE has no dispersion term, so can put a state that dispersion binds, as it does a large adsorbed molecule, far too high. The methods' agreement is therefore also counted without it."}], "members": [{"member": "Cl", "r²SCAN+rVV10": 0.33, "HSE06-D3(BJ)": 0.28, "rev-vdW-DF2": 0.33, "RPBE": 0.33, "ωB97M-V on a cluster": 0.37}, {"member": "H", "r²SCAN+rVV10": 0.21, "HSE06-D3(BJ)": 0.21, "rev-vdW-DF2": 0.23, "RPBE": 0.21, "ωB97M-V on a cluster": 0.32}, {"member": "none", "r²SCAN+rVV10": 0.27, "HSE06-D3(BJ)": 0.32, "rev-vdW-DF2": 0.31, "RPBE": 0.13}], "agreement": {"margin": 0.03, "all methods but RPBE and ωB97M-V on a cluster": {"on_each_member's_sign": {"agree": 3, "disagree": 0}, "on_each_pair's_order": {"agree": 2, "disagree": 1}}, "all methods": {"on_each_member's_sign": {"agree": 3, "disagree": 0}, "on_each_pair's_order": {"agree": 1, "disagree": 2}}, "HSE06-D3(BJ) against r²SCAN+rVV10": {"on_each_member's_sign": {"agree": 3, "disagree": 0}, "on_each_pair's_order": {"agree": 2, "disagree": 1}, "mean_difference": 0.0, "mean_absolute_difference_as_percent_of_the_mean_size": 12.3, "mean_absolute_difference_in_changes_between_members_as_percent_of_their_mean_size": 83.3}, "rev-vdW-DF2 against r²SCAN+rVV10": {"on_each_member's_sign": {"agree": 3, "disagree": 0}, "on_each_pair's_order": {"agree": 2, "disagree": 0, "too_close_to_tell": 1}, "mean_difference": 0.02, "mean_absolute_difference_as_percent_of_the_mean_size": 7.4, "mean_absolute_difference_in_changes_between_members_as_percent_of_their_mean_size": 33.3}, "RPBE against r²SCAN+rVV10": {"on_each_member's_sign": {"agree": 3, "disagree": 0}, "on_each_pair's_order": {"agree": 2, "disagree": 1}, "mean_difference": -0.0467, "mean_absolute_difference_as_percent_of_the_mean_size": 17.3, "mean_absolute_difference_in_changes_between_members_as_percent_of_their_mean_size": 116.7}, "ωB97M-V on a cluster against r²SCAN+rVV10": {"on_each_member's_sign": {"agree": 2, "disagree": 0}, "on_each_pair's_order": {"agree": 1, "disagree": 0}, "mean_difference": 0.075, "mean_absolute_difference_as_percent_of_the_mean_size": 27.8, "mean_absolute_difference_in_changes_between_members_as_percent_of_their_mean_size": 58.3}}}, {"quantity": "the largest rise on the whole way from the reactants to the products, any desorption included, in eV", "methods_and_checks": [{"for": ["Cl", "H"], "about": "Plane-wave PAW DFT on slabs in VASP 6.6.1, with no zero-point terms. A learned potential proposed the structures, r²SCAN+rVV10 converged them, and any other method is a single point on those. This sort of step missed our check against measurements. Against 3 measured activation energies of hydrides' and HCl's sticking on Si(001) and Ge(001), with zero-point terms added and the lowest of our mechanisms for each, r²SCAN+rVV10 was off by 0.33 eV on average (98% of their mean size), and too low in each. On the same structures the error was 0.26 eV (77%) in HSE06-D3(BJ), 0.21 eV (62%) in rev-vdW-DF2, 0.19 eV (57%) in RPBE. An apparent activation energy of sticking is only a rough measure of the saddle's energy from the gas. These checks, and any counts of repeated searches, are from calculations in our DFT code, another code. On our DFT code's structures for 81 cases, VASP's barriers and energies differed from that code's by a mean 0.016 eV in r²SCAN+rVV10 (1.4% of their mean size), by 0.009 eV or less in HSE06-D3(BJ) and RPBE (under 1%), and by 0.031 eV in rev-vdW-DF2 (3%). In the 38 quickest of 64 cases that were repeated whole, r²SCAN+rVV10's values differed by a median 0.013 eV (1%). But three of those searches ended with another path or site, and had values up to fourfold, or 1.5 eV, apart. RPBE has no dispersion term, so can put a state that dispersion binds, as it does a large adsorbed molecule, far too high. The methods' agreement is therefore also counted without it. A value “on a cluster” is a hybrid's on the slab, corrected to the named method on a cluster that is cut from it, and so isn't independent of that hybrid's."}, {"for": ["none"], "about": "Plane-wave PAW DFT on slabs in VASP 6.6.1, with no zero-point terms. A learned potential proposed the structures, r²SCAN+rVV10 converged them, and any other method is a single point on those. This sort of step missed our check against measurements. Against 3 measured activation energies of hydrides' and HCl's sticking on Si(001) and Ge(001), with zero-point terms added and the lowest of our mechanisms for each, r²SCAN+rVV10 was off by 0.33 eV on average (98% of their mean size), and too low in each. On the same structures the error was 0.26 eV (77%) in HSE06-D3(BJ), 0.21 eV (62%) in rev-vdW-DF2, 0.19 eV (57%) in RPBE. An apparent activation energy of sticking is only a rough measure of the saddle's energy from the gas. These checks, and any counts of repeated searches, are from calculations in our DFT code, another code. On our DFT code's structures for 81 cases, VASP's barriers and energies differed from that code's by a mean 0.016 eV in r²SCAN+rVV10 (1.4% of their mean size), by 0.009 eV or less in HSE06-D3(BJ) and RPBE (under 1%), and by 0.031 eV in rev-vdW-DF2 (3%). In the 38 quickest of 64 cases that were repeated whole, r²SCAN+rVV10's values differed by a median 0.013 eV (1%). But three of those searches ended with another path or site, and had values up to fourfold, or 1.5 eV, apart. RPBE has no dispersion term, so can put a state that dispersion binds, as it does a large adsorbed molecule, far too high. The methods' agreement is therefore also counted without it."}], "members": [{"member": "Cl", "r²SCAN+rVV10": 0.33, "HSE06-D3(BJ)": 0.28, "rev-vdW-DF2": 0.33, "RPBE": 0.33, "ωB97M-V on a cluster": 0.37}, {"member": "H", "r²SCAN+rVV10": 0.21, "HSE06-D3(BJ)": 0.21, "rev-vdW-DF2": 0.23, "RPBE": 0.29, "ωB97M-V on a cluster": 0.32}, {"member": "none", "r²SCAN+rVV10": 0.27, "HSE06-D3(BJ)": 0.32, "rev-vdW-DF2": 0.31, "RPBE": 0.2}], "agreement": {"margin": 0.03, "all methods but RPBE and ωB97M-V on a cluster": {"on_each_member's_sign": {"agree": 3, "disagree": 0}, "on_each_pair's_order": {"agree": 2, "disagree": 1}}, "all methods": {"on_each_member's_sign": {"agree": 3, "disagree": 0}, "on_each_pair's_order": {"agree": 1, "disagree": 2}}, "HSE06-D3(BJ) against r²SCAN+rVV10": {"on_each_member's_sign": {"agree": 3, "disagree": 0}, "on_each_pair's_order": {"agree": 2, "disagree": 1}, "mean_difference": 0.0, "mean_absolute_difference_as_percent_of_the_mean_size": 12.3, "mean_absolute_difference_in_changes_between_members_as_percent_of_their_mean_size": 83.3}, "rev-vdW-DF2 against r²SCAN+rVV10": {"on_each_member's_sign": {"agree": 3, "disagree": 0}, "on_each_pair's_order": {"agree": 2, "disagree": 0, "too_close_to_tell": 1}, "mean_difference": 0.02, "mean_absolute_difference_as_percent_of_the_mean_size": 7.4, "mean_absolute_difference_in_changes_between_members_as_percent_of_their_mean_size": 33.3}, "RPBE against r²SCAN+rVV10": {"on_each_member's_sign": {"agree": 3, "disagree": 0}, "on_each_pair's_order": {"agree": 2, "disagree": 1}, "mean_difference": 0.00333, "mean_absolute_difference_as_percent_of_the_mean_size": 18.5, "mean_absolute_difference_in_changes_between_members_as_percent_of_their_mean_size": 125.0}, "ωB97M-V on a cluster against r²SCAN+rVV10": {"on_each_member's_sign": {"agree": 2, "disagree": 0}, "on_each_pair's_order": {"agree": 1, "disagree": 0}, "mean_difference": 0.075, "mean_absolute_difference_as_percent_of_the_mean_size": 27.8, "mean_absolute_difference_in_changes_between_members_as_percent_of_their_mean_size": 58.3}}}, {"quantity": "the saddle's energy from the gas, in eV", "methods_and_checks": [{"for": ["Cl", "H"], "about": "Plane-wave PAW DFT on slabs in VASP 6.6.1, with no zero-point terms. A learned potential proposed the structures, r²SCAN+rVV10 converged them, and any other method is a single point on those. This sort of step missed our check against measurements. Against 3 measured activation energies of hydrides' and HCl's sticking on Si(001) and Ge(001), with zero-point terms added and the lowest of our mechanisms for each, r²SCAN+rVV10 was off by 0.33 eV on average (98% of their mean size), and too low in each. On the same structures the error was 0.26 eV (77%) in HSE06-D3(BJ), 0.21 eV (62%) in rev-vdW-DF2, 0.19 eV (57%) in RPBE. An apparent activation energy of sticking is only a rough measure of the saddle's energy from the gas. These checks, and any counts of repeated searches, are from calculations in our DFT code, another code. On our DFT code's structures for 81 cases, VASP's barriers and energies differed from that code's by a mean 0.016 eV in r²SCAN+rVV10 (1.4% of their mean size), by 0.009 eV or less in HSE06-D3(BJ) and RPBE (under 1%), and by 0.031 eV in rev-vdW-DF2 (3%). In the 38 quickest of 64 cases that were repeated whole, r²SCAN+rVV10's values differed by a median 0.013 eV (1%). But three of those searches ended with another path or site, and had values up to fourfold, or 1.5 eV, apart. RPBE has no dispersion term, so can put a state that dispersion binds, as it does a large adsorbed molecule, far too high. The methods' agreement is therefore also counted without it. A value “on a cluster” is a hybrid's on the slab, corrected to the named method on a cluster that is cut from it, and so isn't independent of that hybrid's."}, {"for": ["none"], "about": "Plane-wave PAW DFT on slabs in VASP 6.6.1, with no zero-point terms. A learned potential proposed the structures, r²SCAN+rVV10 converged them, and any other method is a single point on those. This sort of step missed our check against measurements. Against 3 measured activation energies of hydrides' and HCl's sticking on Si(001) and Ge(001), with zero-point terms added and the lowest of our mechanisms for each, r²SCAN+rVV10 was off by 0.33 eV on average (98% of their mean size), and too low in each. On the same structures the error was 0.26 eV (77%) in HSE06-D3(BJ), 0.21 eV (62%) in rev-vdW-DF2, 0.19 eV (57%) in RPBE. An apparent activation energy of sticking is only a rough measure of the saddle's energy from the gas. These checks, and any counts of repeated searches, are from calculations in our DFT code, another code. On our DFT code's structures for 81 cases, VASP's barriers and energies differed from that code's by a mean 0.016 eV in r²SCAN+rVV10 (1.4% of their mean size), by 0.009 eV or less in HSE06-D3(BJ) and RPBE (under 1%), and by 0.031 eV in rev-vdW-DF2 (3%). In the 38 quickest of 64 cases that were repeated whole, r²SCAN+rVV10's values differed by a median 0.013 eV (1%). But three of those searches ended with another path or site, and had values up to fourfold, or 1.5 eV, apart. RPBE has no dispersion term, so can put a state that dispersion binds, as it does a large adsorbed molecule, far too high. The methods' agreement is therefore also counted without it."}], "members": [{"member": "Cl", "r²SCAN+rVV10": -0.46, "HSE06-D3(BJ)": -0.67, "rev-vdW-DF2": -0.48, "RPBE": 0.25, "ωB97M-V on a cluster": -0.48}, {"member": "H", "r²SCAN+rVV10": -0.31, "HSE06-D3(BJ)": -0.47, "rev-vdW-DF2": -0.27, "RPBE": 0.29, "ωB97M-V on a cluster": -0.28}, {"member": "none", "r²SCAN+rVV10": -0.47, "HSE06-D3(BJ)": -0.6, "rev-vdW-DF2": -0.41, "RPBE": 0.2}], "agreement": {"margin": 0.03, "all methods but RPBE and ωB97M-V on a cluster": {"on_each_member's_sign": {"agree": 3, "disagree": 0}, "on_each_pair's_order": {"agree": 2, "disagree": 0, "too_close_to_tell": 1}}, "all methods": {"on_each_member's_sign": {"agree": 0, "disagree": 3}, "on_each_pair's_order": {"agree": 2, "disagree": 1}}, "HSE06-D3(BJ) against r²SCAN+rVV10": {"on_each_member's_sign": {"agree": 3, "disagree": 0}, "on_each_pair's_order": {"agree": 2, "disagree": 0, "too_close_to_tell": 1}, "mean_difference": -0.167, "mean_absolute_difference_as_percent_of_the_mean_size": 40.3, "mean_absolute_difference_in_changes_between_members_as_percent_of_their_mean_size": 50.0}, "rev-vdW-DF2 against r²SCAN+rVV10": {"on_each_member's_sign": {"agree": 3, "disagree": 0}, "on_each_pair's_order": {"agree": 2, "disagree": 0, "too_close_to_tell": 1}, "mean_difference": 0.0267, "mean_absolute_difference_as_percent_of_the_mean_size": 9.7, "mean_absolute_difference_in_changes_between_members_as_percent_of_their_mean_size": 50.0}, "RPBE against r²SCAN+rVV10": {"on_each_member's_sign": {"agree": 0, "disagree": 3}, "on_each_pair's_order": {"agree": 2, "disagree": 0, "too_close_to_tell": 1}, "mean_difference": 0.66, "mean_absolute_difference_as_percent_of_the_mean_size": 159.7, "mean_absolute_difference_in_changes_between_members_as_percent_of_their_mean_size": 68.8}, "ωB97M-V on a cluster against r²SCAN+rVV10": {"on_each_member's_sign": {"agree": 2, "disagree": 0}, "on_each_pair's_order": {"agree": 1, "disagree": 0}, "mean_difference": 0.005, "mean_absolute_difference_as_percent_of_the_mean_size": 6.5, "mean_absolute_difference_in_changes_between_members_as_percent_of_their_mean_size": 33.3}}}, {"quantity": "the adsorption energy, in eV", "methods_and_checks": [{"for": ["Cl", "H"], "about": "Plane-wave PAW DFT on slabs in VASP 6.6.1, with no zero-point terms. A learned potential proposed the structures, r²SCAN+rVV10 converged them, and any other method is a single point on those. This sort of step missed our check against measurements. Against 3 measured activation energies of hydrides' and HCl's sticking on Si(001) and Ge(001), with zero-point terms added and the lowest of our mechanisms for each, r²SCAN+rVV10 was off by 0.33 eV on average (98% of their mean size), and too low in each. On the same structures the error was 0.26 eV (77%) in HSE06-D3(BJ), 0.21 eV (62%) in rev-vdW-DF2, 0.19 eV (57%) in RPBE. An apparent activation energy of sticking is only a rough measure of the saddle's energy from the gas. These checks, and any counts of repeated searches, are from calculations in our DFT code, another code. On our DFT code's structures for 81 cases, VASP's barriers and energies differed from that code's by a mean 0.016 eV in r²SCAN+rVV10 (1.4% of their mean size), by 0.009 eV or less in HSE06-D3(BJ) and RPBE (under 1%), and by 0.031 eV in rev-vdW-DF2 (3%). In the 38 quickest of 64 cases that were repeated whole, r²SCAN+rVV10's values differed by a median 0.013 eV (1%). But three of those searches ended with another path or site, and had values up to fourfold, or 1.5 eV, apart. RPBE has no dispersion term, so can put a state that dispersion binds, as it does a large adsorbed molecule, far too high. The methods' agreement is therefore also counted without it. A value “on a cluster” is a hybrid's on the slab, corrected to the named method on a cluster that is cut from it, and so isn't independent of that hybrid's."}, {"for": ["none"], "about": "Plane-wave PAW DFT on slabs in VASP 6.6.1, with no zero-point terms. A learned potential proposed the structures, r²SCAN+rVV10 converged them, and any other method is a single point on those. This sort of step missed our check against measurements. Against 3 measured activation energies of hydrides' and HCl's sticking on Si(001) and Ge(001), with zero-point terms added and the lowest of our mechanisms for each, r²SCAN+rVV10 was off by 0.33 eV on average (98% of their mean size), and too low in each. On the same structures the error was 0.26 eV (77%) in HSE06-D3(BJ), 0.21 eV (62%) in rev-vdW-DF2, 0.19 eV (57%) in RPBE. An apparent activation energy of sticking is only a rough measure of the saddle's energy from the gas. These checks, and any counts of repeated searches, are from calculations in our DFT code, another code. On our DFT code's structures for 81 cases, VASP's barriers and energies differed from that code's by a mean 0.016 eV in r²SCAN+rVV10 (1.4% of their mean size), by 0.009 eV or less in HSE06-D3(BJ) and RPBE (under 1%), and by 0.031 eV in rev-vdW-DF2 (3%). In the 38 quickest of 64 cases that were repeated whole, r²SCAN+rVV10's values differed by a median 0.013 eV (1%). But three of those searches ended with another path or site, and had values up to fourfold, or 1.5 eV, apart. RPBE has no dispersion term, so can put a state that dispersion binds, as it does a large adsorbed molecule, far too high. The methods' agreement is therefore also counted without it."}], "members": [{"member": "Cl", "r²SCAN+rVV10": -0.79, "HSE06-D3(BJ)": -0.95, "rev-vdW-DF2": -0.81, "RPBE": -0.08, "ωB97M-V on a cluster": -0.85}, {"member": "H", "r²SCAN+rVV10": -0.52, "HSE06-D3(BJ)": -0.67, "rev-vdW-DF2": -0.51, "RPBE": 0.08, "ωB97M-V on a cluster": -0.6}, {"member": "none", "r²SCAN+rVV10": -0.74, "HSE06-D3(BJ)": -0.91, "rev-vdW-DF2": -0.71, "RPBE": 0.06}], "agreement": {"margin": 0.03, "all methods but RPBE and ωB97M-V on a cluster": {"on_each_member's_sign": {"agree": 3, "disagree": 0}, "on_each_pair's_order": {"agree": 3, "disagree": 0}}, "all methods": {"on_each_member's_sign": {"agree": 1, "disagree": 2}, "on_each_pair's_order": {"agree": 2, "disagree": 0, "too_close_to_tell": 1}}, "HSE06-D3(BJ) against r²SCAN+rVV10": {"on_each_member's_sign": {"agree": 3, "disagree": 0}, "on_each_pair's_order": {"agree": 3, "disagree": 0}, "mean_difference": -0.16, "mean_absolute_difference_as_percent_of_the_mean_size": 23.4, "mean_absolute_difference_in_changes_between_members_as_percent_of_their_mean_size": 7.4}, "rev-vdW-DF2 against r²SCAN+rVV10": {"on_each_member's_sign": {"agree": 3, "disagree": 0}, "on_each_pair's_order": {"agree": 3, "disagree": 0}, "mean_difference": 0.00667, "mean_absolute_difference_as_percent_of_the_mean_size": 2.9, "mean_absolute_difference_in_changes_between_members_as_percent_of_their_mean_size": 18.5}, "RPBE against r²SCAN+rVV10": {"on_each_member's_sign": {"agree": 1, "disagree": 2}, "on_each_pair's_order": {"agree": 2, "disagree": 0, "too_close_to_tell": 1}, "mean_difference": 0.703, "mean_absolute_difference_as_percent_of_the_mean_size": 102.9, "mean_absolute_difference_in_changes_between_members_as_percent_of_their_mean_size": 74.1}, "ωB97M-V on a cluster against r²SCAN+rVV10": {"on_each_member's_sign": {"agree": 2, "disagree": 0}, "on_each_pair's_order": {"agree": 1, "disagree": 0}, "mean_difference": -0.07, "mean_absolute_difference_as_percent_of_the_mean_size": 10.7, "mean_absolute_difference_in_changes_between_members_as_percent_of_their_mean_size": 7.4}}}, {"quantity": "the reaction energy, in eV", "methods_and_checks": [{"for": ["Cl", "H"], "about": "Plane-wave PAW DFT on slabs in VASP 6.6.1, with no zero-point terms. A learned potential proposed the structures, r²SCAN+rVV10 converged them, and any other method is a single point on those. This sort of step missed our check against measurements. Against 3 measured activation energies of hydrides' and HCl's sticking on Si(001) and Ge(001), with zero-point terms added and the lowest of our mechanisms for each, r²SCAN+rVV10 was off by 0.33 eV on average (98% of their mean size), and too low in each. On the same structures the error was 0.26 eV (77%) in HSE06-D3(BJ), 0.21 eV (62%) in rev-vdW-DF2, 0.19 eV (57%) in RPBE. An apparent activation energy of sticking is only a rough measure of the saddle's energy from the gas. These checks, and any counts of repeated searches, are from calculations in our DFT code, another code. On our DFT code's structures for 81 cases, VASP's barriers and energies differed from that code's by a mean 0.016 eV in r²SCAN+rVV10 (1.4% of their mean size), by 0.009 eV or less in HSE06-D3(BJ) and RPBE (under 1%), and by 0.031 eV in rev-vdW-DF2 (3%). In the 38 quickest of 64 cases that were repeated whole, r²SCAN+rVV10's values differed by a median 0.013 eV (1%). But three of those searches ended with another path or site, and had values up to fourfold, or 1.5 eV, apart. RPBE has no dispersion term, so can put a state that dispersion binds, as it does a large adsorbed molecule, far too high. The methods' agreement is therefore also counted without it. A value “on a cluster” is a hybrid's on the slab, corrected to the named method on a cluster that is cut from it, and so isn't independent of that hybrid's."}, {"for": ["none"], "about": "Plane-wave PAW DFT on slabs in VASP 6.6.1, with no zero-point terms. A learned potential proposed the structures, r²SCAN+rVV10 converged them, and any other method is a single point on those. This sort of step missed our check against measurements. Against 3 measured activation energies of hydrides' and HCl's sticking on Si(001) and Ge(001), with zero-point terms added and the lowest of our mechanisms for each, r²SCAN+rVV10 was off by 0.33 eV on average (98% of their mean size), and too low in each. On the same structures the error was 0.26 eV (77%) in HSE06-D3(BJ), 0.21 eV (62%) in rev-vdW-DF2, 0.19 eV (57%) in RPBE. An apparent activation energy of sticking is only a rough measure of the saddle's energy from the gas. These checks, and any counts of repeated searches, are from calculations in our DFT code, another code. On our DFT code's structures for 81 cases, VASP's barriers and energies differed from that code's by a mean 0.016 eV in r²SCAN+rVV10 (1.4% of their mean size), by 0.009 eV or less in HSE06-D3(BJ) and RPBE (under 1%), and by 0.031 eV in rev-vdW-DF2 (3%). In the 38 quickest of 64 cases that were repeated whole, r²SCAN+rVV10's values differed by a median 0.013 eV (1%). But three of those searches ended with another path or site, and had values up to fourfold, or 1.5 eV, apart. RPBE has no dispersion term, so can put a state that dispersion binds, as it does a large adsorbed molecule, far too high. The methods' agreement is therefore also counted without it."}], "members": [{"member": "Cl", "r²SCAN+rVV10": -2.76, "HSE06-D3(BJ)": -2.89, "rev-vdW-DF2": -2.54, "RPBE": -1.77}, {"member": "H", "r²SCAN+rVV10": -2.7, "HSE06-D3(BJ)": -2.84, "rev-vdW-DF2": -2.49, "RPBE": -1.78, "ωB97M-V on a cluster": -2.8}, {"member": "none", "r²SCAN+rVV10": -2.71, "HSE06-D3(BJ)": -2.83, "rev-vdW-DF2": -2.48, "RPBE": -1.74}], "agreement": {"margin": 0.03, "all methods but RPBE and ωB97M-V on a cluster": {"on_each_member's_sign": {"agree": 3, "disagree": 0}, "on_each_pair's_order": {"agree": 2, "disagree": 0, "too_close_to_tell": 1}}, "all methods": {"on_each_member's_sign": {"agree": 3, "disagree": 0}, "on_each_pair's_order": {"agree": 0, "disagree": 0, "too_close_to_tell": 3}}, "HSE06-D3(BJ) against r²SCAN+rVV10": {"on_each_member's_sign": {"agree": 3, "disagree": 0}, "on_each_pair's_order": {"agree": 2, "disagree": 0, "too_close_to_tell": 1}, "mean_difference": -0.13, "mean_absolute_difference_as_percent_of_the_mean_size": 4.8, "mean_absolute_difference_in_changes_between_members_as_percent_of_their_mean_size": 33.3}, "rev-vdW-DF2 against r²SCAN+rVV10": {"on_each_member's_sign": {"agree": 3, "disagree": 0}, "on_each_pair's_order": {"agree": 2, "disagree": 0, "too_close_to_tell": 1}, "mean_difference": 0.22, "mean_absolute_difference_as_percent_of_the_mean_size": 8.1, "mean_absolute_difference_in_changes_between_members_as_percent_of_their_mean_size": 33.3}, "RPBE against r²SCAN+rVV10": {"on_each_member's_sign": {"agree": 3, "disagree": 0}, "on_each_pair's_order": {"agree": 0, "disagree": 0, "too_close_to_tell": 3}, "mean_difference": 0.96, "mean_absolute_difference_as_percent_of_the_mean_size": 35.3, "mean_absolute_difference_in_changes_between_members_as_percent_of_their_mean_size": 116.7}}}]}